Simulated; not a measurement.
{"formula": "YRuAl5", "space_group": "P4/mmm", "property": "electric field gradients and quadrupole couplings", "method": {"name": "r²SCAN", "program": "dft", "known_error": "In our tests on 74 crystals, 83 quadrupole couplings of various elements lay typically 10% from the measured ones, and within 25% four times in five, though small ones can be far off."}, "notes": ["The gradients are for atoms at rest. Vzz is the tensor's principal value of largest size. A coupling is the size of eQVzz/h, for the isotope's tabulated quadrupole moment Q (Stone, IAEA, INDC(NDS)-0833, 2021). A site's number counts its element's sites in the structure's order."], "caution": "Some of these results are doubtful; see the notes after them.", "structure": {"cell": {"a": 4.272, "c": 6.932}, "sites": [["Y", "1a", 0, 0, 0], ["Ru", "1b", 0, 0, 0.5], ["Al", "1c", 0.5, 0.5, 0], ["Al", "4i", 0, 0.5, 0.3084]], "relaxed_in": "r²SCAN", "starting_structure": "a calculated one from the Open Quantum Materials Database"}, "values": {"sites": {"Y": {"Vzz_1e21_V_per_m2": -2.36, "asymmetry": 0.0}, "Ru": {"Vzz_1e21_V_per_m2": null}, "Al1": {"Vzz_1e21_V_per_m2": 1.4, "asymmetry": 0.0, "Vzz_axis": "along c", "isotope": "27Al", "quadrupole_coupling_size_MHz": 4.95, "highest_NQR_line_MHz": 1.49}, "Al2": {"Vzz_1e21_V_per_m2": 4.33, "asymmetry": 0.64, "Vzz_axis": "at right angles to c", "isotope": "27Al", "quadrupole_coupling_size_MHz": 15.3, "highest_NQR_line_MHz": 4.3}}}, "ground_state": {"method": "r²SCAN", "program": "dft", "energy_above_hull_meV_per_atom": 52, "magnetic_order": "none"}, "notes_on_the_results": {"notes": ["In 10²¹ V/m², Vzz comes out as −0.5 (asymmetry 0.00) at Ru. That isn't given as a value, since it changes much with the k-points.", "By Löwdin's projections, Al1's p orbital along the axis of Vzz holds 0.70 electrons, and the two across it 0.76 each on average; Al2's p orbital along the axis of Vzz holds 0.53 electrons, and the two across it 0.75 each on average. These counts move charge from anions to cations, so they compare only between sites with like neighbours, and to about 0.03 electron. In our tests such counts followed large changes of a gradient, but not always those of about 10%.", "At Y, a coarser mesh of k-points may change the gradient by up to a quarter, or by 0.04 × 10²¹ V/m² where it is small."]}, "run_times": {"this_property": ["r²SCAN single point with electric field gradients (7 atoms, 3,072 k-points): 5 s on 16 vCPUs (AMD EPYC).", "r²SCAN single point with electric field gradients (7 atoms, 1,452 k-points): 12 s on 4 vCPUs (AMD EPYC).", "r²SCAN single point (7 atoms, 640 k-points): 8 s on 4 vCPUs (AMD EPYC).", "Together these used 2.7 vCPU-minutes."]}}